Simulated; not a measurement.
{"formula": "La5Cu2Zn", "space_group": "I4/mcm", "property": "electric field gradients and quadrupole couplings", "method": {"name": "r²SCAN", "program": "dft", "known_error": "In our tests on 74 crystals, none a known magnet or with a U, 83 quadrupole couplings lay typically 10% from the measured ones, but small ones can be far off, and in four salts with nearly degenerate d orbitals Fe's Mössbauer splittings were mostly 1.6 to 3 times too large."}, "notes": ["The gradients are for atoms at rest. Vzz is the tensor's principal value of largest size. A coupling is the size of eQVzz/h, for the isotope's tabulated quadrupole moment Q (Stone, IAEA, INDC(NDS)-0833, 2021). A site's number counts its element's sites in the structure's order.", "The gradients are those of the magnetic state, whose order, uneven filling of the orbitals or slight distortion can give a site a gradient or an asymmetry that the structure's symmetry forbids. Where it makes a site's atoms differ, the largest is given. An NQR line leaves out the hyperfine field of that order, which would split it."], "caution": "Some of these results are doubtful; see the notes after them.", "structure": {"cell": {"a": 8.369, "c": 12.69}, "sites": [["La", "4c", 0, 0, 0], ["La", "16l", 0.1597, 0.6597, 0.1459], ["Cu", "8h", 0.3775, 0.8775, 0], ["Zn", "4a", 0, 0, 0.25]], "relaxed_in": "r²SCAN", "starting_structure": "a calculated one from the Alexandria database"}, "values": {"sites": {"La1": {"Vzz_1e21_V_per_m2": 1.37, "asymmetry": 0.0, "isotope": "139La", "quadrupole_coupling_size_MHz": 6.84, "highest_NQR_line_MHz": 1.47}, "La2": {"Vzz_1e21_V_per_m2": 10.4, "asymmetry": 0.5, "isotope": "139La", "quadrupole_coupling_size_MHz": 51.6, "highest_NQR_line_MHz": 10.8}, "Cu": {"Vzz_1e21_V_per_m2": -3.73, "asymmetry": 0.36, "Vzz_axis": "at right angles to c (towards a neighbouring Cu)", "isotope": "63Cu", "quadrupole_coupling_size_MHz": 19.9, "highest_NQR_line_MHz": 10.1}, "Zn": {"Vzz_1e21_V_per_m2": 2.76, "asymmetry": 0.0, "isotope": "67Zn", "quadrupole_coupling_size_MHz": 8.13, "highest_NQR_line_MHz": 2.44}}}, "ground_state": {"method": "r²SCAN", "program": "dft", "energy_above_hull_meV_per_atom": 33, "magnetic_order": "ferromagnetic", "kind_of_order_is_decided_in_this_method": false}, "notes_on_the_results": {"notes": ["By Löwdin's projections, Cu's d orbitals hold 9.67 electrons, and dxy + dx²−y² − (dxz + dyz)/2 − dz² is 0.00, with z along the axis of Vzz. These counts move charge from anions to cations, so they compare only between sites with like neighbours, and to about 0.03 electron. A positive imbalance makes Vzz more positive, but uneven p orbitals, which aren't counted, often outweigh it.", "At La1, La2 and Zn, a coarser mesh of k-points may change the gradient by up to a quarter, or by 0.04 × 10²¹ V/m² where it is small.", "The remaining notes are on the crystal's structure and ground state.", "The magnetic order is undecided, since a rougher run with opposed spins, which are slight within the atomic spheres, ended near or below parallel spins and wasn't followed up. DFT often gives a metal weak moments that the real one lacks, so this one's may not be real."]}, "run_times": {"this_property": ["r²SCAN single point with electric field gradients, 2 runs (16 atoms, spin-polarised): 34 s (200 k-points) and 2.5 min (432 k-points) on 16 vCPUs.", "r²SCAN single point (16 atoms, 200 k-points, spin-polarised): 83 s on 16 vCPUs (Intel Xeon).", "Together these used 71 vCPU-minutes."]}}